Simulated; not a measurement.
{"formula": "AgAuAl2O4", "space_group": "P-6m2", "property": "phonon spectrum", "method": {"name": "harmonic phonons by finite displacements in r²SCAN", "program": "The DFT code for the forces and phonopy 4.13 for the interpolation, with our own scripts for the force constants and sums", "known_error": "In our tests of r²SCAN on insulators without moments, the highest optical frequency at Γ, without any longitudinal shift, was typically 1.3% from the measured one (91 crystals) and the entropy at 298 K 1.2% (62), with nine in ten within about 6 and 4%, but one soft polar mode was 30% too low."}, "notes": ["The force constants are from frozen waves at 8 distinct wavevectors, on a superlattice that is at least 11 Å across.", "The LO–TO splitting is from Born charges and ε∞ found by perturbation theory with r²SCAN.", "The optical frequencies at Γ are without the shift of the longitudinal modes.", "The sums over the modes are given whether or not the crystal survives to each temperature, and leave out anharmonicity and thermal expansion.", "An instability between the calculated wavevectors could be missed, as could a weak one to a uniform strain.", "The Debye temperature is that of a Debye spectrum with the same mean frequency, and can lie far from the usual one, which rests on the sound waves.", "The dispersion's lines are in the reciprocal axes of the conventional cell, and run from Γ up to the wave that doubles the primitive cell. A point with * is interpolated, which is least sure for the lowest branches, and can make a real mode imaginary. At ζ = 0 the longitudinal modes have their shift for that direction.", "The values leave out spin–orbit coupling.", "The remaining notes are on the crystal's structure and ground state.", "r²SCAN puts Cu's and Ag's filled d levels too high, so such a compound's gap is typically 0.8 to 1.5 eV too narrow, and can close."], "values": {"has_imaginary_modes": false, "highest_frequency_cm-1": 818, "optical_frequencies_at_gamma_cm-1": [58, 58, 59, 59, 110, 110, 173, 297, 365, 414, 414, 424, 424, 479, 479, 486, 486, 642, 713, 743, 801], "highest_longitudinal_frequency_at_gamma_cm-1": 818, "frequencies_at_zone_boundary_cm-1": {"A": [20, 20, 32, 32, 87, 87, 95, 99, 99, 120, 333, 349, 418, 418, 420, 420, 480, 480, 485, 485, 726, 728, 809, 812], "M": [88, 97, 123, 150, 159, 160, 306, 308, 319, 321, 377, 394, 447, 486, 489, 494, 520, 528, 584, 586, 633, 645, 646, 674], "L": [88, 96, 123, 149, 159, 162, 305, 307, 319, 320, 384, 387, 450, 467, 496, 503, 523, 526, 585, 587, 632, 634, 664, 667]}, "dispersion_cm-1": {"(ζ, 0, 0)": {"ζ = 0": [0, 0, 0, 58, 58, 59, 59, 110, 113, 173, 297, 365, 414, 414, 424, 426, 479, 479, 486, 608, 642, 713, 743, 801], "ζ = 1/8*": [33, 49, 65, 73, 81, 123, 147, 156, 192, 201, 287, 358, 414, 425, 436, 447, 484, 492, 543, 613, 626, 705, 711, 738], "ζ = 1/4": [71, 78, 79, 110, 120, 156, 212, 225, 284, 329, 346, 354, 409, 420, 467, 469, 499, 507, 574, 576, 629, 635, 705, 722], "ζ = 3/8*": [83, 92, 112, 139, 149, 156, 283, 292, 301, 323, 393, 406, 445, 452, 462, 482, 514, 522, 560, 572, 631, 645, 681, 695], "ζ = 1/2": [88, 97, 123, 150, 159, 160, 306, 308, 319, 321, 377, 394, 447, 486, 489, 494, 520, 528, 584, 586, 633, 645, 646, 674]}, "(ζ, ζ, 0)": {"ζ = 0": [0, 0, 0, 58, 58, 59, 59, 110, 113, 173, 297, 365, 414, 414, 424, 426, 479, 479, 486, 608, 642, 713, 743, 801], "ζ = 1/6*": [80, 89, 90, 117, 127, 155, 256, 259, 302, 343, 363, 369, 444, 452, 454, 458, 477, 483, 597, 604, 617, 617, 696, 714], "ζ = 1/4": [103, 114, 118, 136, 146, 156, 297, 307, 374, 380, 435, 446, 454, 463, 473, 475, 487, 493, 585, 590, 617, 634, 652, 676], "ζ = 1/3*": [121, 126, 126, 137, 137, 159, 295, 298, 429, 444, 452, 454, 468, 483, 484, 486, 487, 491, 563, 572, 621, 627, 647, 651], "ζ = 1/2": [88, 97, 123, 150, 159, 160, 306, 308, 319, 321, 377, 394, 447, 486, 489, 494, 520, 528, 584, 586, 633, 645, 646, 674]}, "(0, 0, ζ)": {"ζ = 0": [0, 0, 0, 58, 58, 59, 59, 110, 110, 173, 297, 372, 414, 414, 424, 424, 479, 479, 486, 486, 713, 743, 801, 818], "ζ = 1/8*": [6, 6, 27, 50, 50, 67, 67, 109, 109, 168, 301, 370, 414, 414, 424, 424, 479, 479, 486, 486, 714, 742, 802, 817], "ζ = 1/4*": [12, 12, 42, 42, 54, 76, 76, 106, 106, 153, 312, 364, 415, 415, 423, 423, 479, 479, 485, 485, 717, 738, 804, 816], "ζ = 3/8*": [17, 17, 36, 36, 79, 83, 83, 102, 102, 134, 325, 355, 417, 417, 421, 421, 480, 480, 485, 485, 722, 733, 807, 814], "ζ = 1/2": [20, 20, 32, 32, 87, 87, 95, 99, 99, 120, 333, 349, 418, 418, 420, 420, 480, 480, 485, 485, 726, 728, 809, 812]}}, "density_of_states": {"bin_width_cm-1": 50, "percent_of_modes": [1, 8, 13, 5, 2, 4, 8, 4, 11, 14, 5, 8, 8, 5, 3, 0, 0]}, "mean_frequency_cm-1": 386, "mean_frequency_by_element_cm-1": {"Ag": 138, "Au": 116, "Al": 413, "O": 502}, "debye_temperature_of_the_mean_frequency_K": 741, "widest_gap_cm-1": 0, "zero_point_energy_meV_per_atom": 71.8, "vibrational_free_energy_meV_per_atom": {"50 K": 72, "100 K": 70, "200 K": 62, "298 K": 46, "600 K": -35, "1000 K": -198}, "vibrational_entropy_J_per_K_mol_atoms": {"50 K": 1.4, "100 K": 4.7, "200 K": 11.7, "298 K": 18.1, "600 K": 32.8, "1000 K": 44.9}, "isochoric_heat_capacity_J_per_K_mol_atoms": {"50 K": 3.0, "100 K": 6.9, "200 K": 13.9, "298 K": 18.3, "600 K": 22.9, "1000 K": 24.2}, "isochoric_specific_heat_at_298_K_J_per_g_K": 0.346, "mean_on_site_force_constant_N_per_m": {"Ag": 158, "Au": 197, "Al": 301, "O": 256}, "rms_displacement_along_one_axis_at_298_K_Å": {"Ag": 0.077, "Au": 0.066, "Al": 0.061, "O": 0.066}, "rms_displacement_along_one_axis_at_0_K_Å": {"Ag": 0.037, "Au": 0.029, "Al": 0.042, "O": 0.049}, "rms_displacement_by_axis_at_298_K_Å": {"Ag": {"c": 0.062, "perpendicular to c": 0.083}, "Au": {"c": 0.06, "perpendicular to c": 0.069}, "Al": {"c": 0.066, "perpendicular to c": 0.058}, "O": {"c": 0.064, "perpendicular to c": 0.066}}}, "structure": {"cell": {"a": 2.89, "c": 12.245}, "sites": [["Ag", "1a", 0, 0, 0], ["Au", "1d", "1/3", "2/3", 0.5], ["Al", "2i", "2/3", "1/3", 0.2501], ["O", "2g", 0, 0, 0.1723], ["O", "2h", "1/3", "2/3", 0.3273]], "relaxed_in": "r²SCAN", "starting_structure": "a calculated one from the Open Quantum Materials Database"}, "ground_state": {"method": "r²SCAN", "program": "dft", "energy_above_hull_meV_per_atom": 11, "magnetic_order": "none"}, "notes_on_the_results": {"notes": ["The zone's boundary is listed only where a wave doubles the cell. The softest mode there has 68% of its kinetic energy on Au, 17% on O and 15% on Al, and moves the atoms mostly perpendicular to c. Au moves furthest.", "The spectrum has no gap wider than 6 cm⁻¹."]}, "run_times": {"this_property": ["r²SCAN single point (8 atoms, 768 k-points): 16 s on 4 vCPUs (AMD EPYC).", "r²SCAN single point, 59 runs: from 8 s (8 atoms, 768 k-points) to 62 s (32 atoms, 192 k-points) on 16 vCPUs, summing to 30 min.", "r²SCAN DFPT permittivity and Born charges with their ground state (8 atoms, 243 k-points, further k-points of its own for the field's response): 22 s on 4 vCPUs (AMD EPYC).", "phonopy, phonon spectrum and thermal properties from given force constants (8 atoms): 3 s on 4 vCPUs (AMD EPYC).", "phonopy, phonon density of states from given force constants (8 atoms): 3 s on 4 vCPUs (AMD EPYC).", "phonopy, phonon dispersion from given force constants (8 atoms): 2 s on 4 vCPUs (AMD EPYC).", "Together these used 8.0 vCPU-hours."]}}